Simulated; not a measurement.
{"formula": "Sr2MnZrO6", "space_group": "Fm-3m", "property": "electronic permittivity and Born charges", "method": {"name": "HSE06 perturbation theory, with the ions held, on the structure from r²SCAN+U (U = 1.7 eV on Mn), in its magnetic order and averaged over that order's domains", "program": "dft", "known_error": "In our tests of HSE06 on 15 magnetic insulators, beside four in which it gave no value or didn't finish, the electronic permittivity was typically 6% from the measured one, and no crystal's mean error was much over 10%, except in two compounds of Eu, whose values were 20 and 51% too high."}, "notes": ["The indices and the reflectance, at normal incidence, hold well below the gap and above the vibrations, and the polarisability is by Clausius and Mossotti's relation.", "Tensors have x along a and y in the plane of a and b, and a Born tensor is that of the atom at its site's listed position, with a row for each direction of the field.", "The remaining notes are on the crystal's structure and ground state.", "In our tests on oxides, the gap in r²SCAN with a U missed measured ones by 0.5 eV on average, and was about as often too wide as too narrow.", "r²SCAN+U can choose the wrong magnetic order, or give one to a crystal that really has none."], "caution": "Some of these results are doubtful; see the notes after them.", "structure": {"cell": {"a": 7.919}, "sites": [["Sr", "8c", 0.25, 0.25, 0.25], ["Mn", "4a", 0, 0, 0], ["Zr", "4b", 0.5, 0.5, 0.5], ["O", "24e", 0.2393, 0, 0]], "relaxed_in": "r²SCAN+U (U = 1.7 eV on Mn)", "starting_structure": "a calculated one from the Materials Project"}, "values": {"electronic_permittivity": 4.94, "refractive_index": 2.22, "principal_refractive_indices": [2.223, 2.223, 2.223], "birefringence": 0.0, "reflectance_below_the_gap": 0.144, "electronic_polarisability_Å3_per_formula_unit": 16.8, "electronic_permittivity_tensor": [[4.94, 0, 0], [0, 4.94, 0], [0, 0, 4.94]], "born_charges_e": [{"site": "Sr", "mean": 2.54}, {"site": "Mn", "mean": 5.08}, {"site": "Zr", "mean": 6.66}, {"site": "O", "mean": -2.8, "tensor": [[-5.04, 0, 0], [0, -1.69, 0], [0, 0, -1.69]]}]}, "ground_state": {"method": "r²SCAN+U", "program": "dft", "energy_above_hull_meV_per_atom": 0, "magnetic_order": "antiferromagnetic"}, "notes_on_the_results": {"notes": ["The structure's stability wasn't tested in HSE06. In PBEsol+U a vibration at Γ is imaginary, at 104i cm⁻¹.", "The remaining notes are on the crystal's structure and ground state.", "In rougher runs, whose k-points may differ, another magnetic order has nearly the lowest one's energy, and a gap in r²SCAN+U that is about 0.5 eV wider."]}, "run_times": {"this_property": ["HSE06 single point (20 atoms, 36 k-points, spin-polarised): 1.7 min on 16 vCPUs (AMD EPYC).", "HSE06 DFPT permittivity and Born charges with their ground state, 2 runs (20 atoms, spin-polarised): 30 min (64 k-points) and 34 min (36 k-points) on 16 vCPUs.", "Together these used 17 vCPU-hours."]}}